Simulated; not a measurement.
{"formula": "K2Y2Sb2S9", "space_group": "Pba2", "property": "relaxed structure and formation energy", "method": {"name": "r²SCAN", "program": "dft", "known_error": "On compounds other than oxides and halides in our tests, it missed measured formation enthalpies by 0.06 eV per atom and volumes by 1.6% on average. Its competing phases and elements may have used any of our builds. Put on one zero, their energies agreed within 0.13 meV per atom in nine of ten, but about one magnetic run in fifty ended in another state."}, "notes": ["A learned potential took the relaxation's first steps, and DFT finished it. No distortion of lower symmetry was looked for, except any that an order of spins or orbitals brings, so the crystal may be unstable against one.", "The values with spin–orbit coupling rest on a further run, with no atom moved. All the others leave it out.", "The hull is built from a list of measured and predicted phases of these elements, in the same method. Most of those were relaxed by a learned potential and then loosely by DFT, which in a few left the potential's cell as it was.", "In our tests the cohesive energies of 22 transition metals missed by 0.4 eV per atom on average, and a compound carries its elements' errors in proportion.", "A label such as S1 counts that element's sites, in the structure's order.", "Our list of phases has no other structure of this formula, so none was compared.", "The gap in r²SCAN is typically 20 to 30% too narrow, by our tests."], "structure": {"cell": {"a": 11.016, "b": 16.724, "c": 4.016}, "sites": [["K", "4c", 0.2149, 0.442, 0], ["Y", "4c", 0.1143, 0.7055, 0.002], ["Sb", "4c", 0.0574, 0.1187, 0.4476], ["S", "2a", 0, 0, 0.0304], ["S", "4c", 0.0106, 0.3744, 0.4973], ["S", "4c", 0.1185, 0.2175, 0.0078], ["S", "4c", 0.1482, 0.8224, 0.4954], ["S", "4c", 0.1753, 0.5932, 0.5104]], "relaxed_in": "r²SCAN", "before_relaxation": {"source": "a guess, made by putting other elements into another crystal's structure, and relaxing or resizing it with learned potentials", "space_group": "Pba2", "cell": {"a": 10.987, "b": 16.869, "c": 4.013}, "sites": [["K", "4c", 0.2126, 0.4423, 0], ["Y", "4c", 0.1176, 0.7064, 0.002], ["Sb", "4c", 0.0523, 0.1177, 0.4514], ["S", "2a", 0, 0, 0.0253], ["S", "4c", 0.0081, 0.3732, 0.4969], ["S", "4c", 0.1155, 0.217, 0.0094], ["S", "4c", 0.153, 0.8218, 0.4953], ["S", "4c", 0.177, 0.5932, 0.5105]]}}, "values": {"formation_energy_eV_per_atom": -1.278, "energy_above_hull_meV_per_atom": 0, "cohesive_energy_eV_per_atom": 4.05, "band_gap_eV": 1.65, "gap_is_direct": false, "least_direct_gap_eV": 1.74, "density_g_per_cm3": 3.54, "volume_Å3_per_atom": 24.66, "magnetic_order": "none", "formation_energy_with_spin_orbit_eV_per_atom": -1.274, "band_gap_with_spin_orbit_eV": 1.56, "least_direct_gap_with_spin_orbit_eV": 1.71, "dimensions_of_bonding": 3, "is_polar": true, "nearest_neighbours_Å": {"S–S": 2.12, "Sb–S": 2.48, "Y–S": 2.76, "K–S": 3.2}, "neighbours": {"K": "7 S at 3.20 to 3.29 Å [1 more S at 3.90 Å]", "Y": "8 S at 2.76 to 2.95 Å", "Sb": "6 S at 2.48 to 3.13 Å [SbS₆ octahedron, uneven bonds, angles 78 to 100°]", "S1": "4 Sb (2 at 2.67 and 2 at 3.13 Å, the nearest two 102° apart) and 2 K at 3.29 Å", "S2": "1 S at 2.12 Å, 2 Y at 2.76 and 2.79 Å and 2 K at 3.21 and 3.23 Å", "S3": "2 Sb at 2.51 and 2.87 Å and 2 Y at 2.87 and 2.95 Å", "S4": "1 Sb at 2.48 Å, 2 Y at 2.81 and 2.85 Å and 2 K at 3.20 and 3.22 Å", "S5": "1 S at 2.12 Å, 2 Y at 2.81 and 2.85 Å, 1 Sb at 2.99 Å and 2 K at 3.23 and 3.28 Å"}, "shortest_distances_of_other_pairs_Å": {"Y–Sb": 3.93}, "lowest_mixture_of_other_formulas": [{"formula": "KYS2", "space_group": "R-3m", "share_of_atoms": 0.427, "formation_energy_eV_per_atom": -2.189, "structure_is_from": "the Materials Project"}, {"formula": "KSb5S8", "space_group": "Pc", "share_of_atoms": 0.373, "formation_energy_eV_per_atom": -0.478, "structure_is_from": "the Materials Project"}, {"formula": "S", "share_of_atoms": 0.133}, {"formula": "Y2S3", "space_group": "Ia-3", "share_of_atoms": 0.067, "formation_energy_eV_per_atom": -2.408, "structure_is_by_analogy": true}], "energy_above_that_mixture_meV_per_atom": -5}, "notes_on_the_results": {"notes": ["Through its 8 S, Y shares faces with 2 Y, edges with 4 Sb, and corners with 2 Y. Through its 6 S, Sb shares edges with 4 Y and 3 Sb, and corners with 2 Sb (Sb–S–Sb 170°). That count leaves out K.", "The formation energy is relative to bcc K, hcp Y (ferromagnetic in r²SCAN, unlike the real metal; the moments lower that metal by about 40 meV per Y atom), rhombohedral Sb and orthorhombic S₈.", "The Y₂S₃ in the mixture lies 9 meV per atom below a measured form, which is in space group P2_1/m (COD 4030479).", "The relaxed crystal is itself among the listed phases, one built by analogy with a form of K₂La₂Sb₂S₉.", "No moments survive from a start with parallel spins.", "The band gap is indirect, from the zone-boundary point k = (0, 0, 0.5) to Γ. The least direct gap lies at the zone-boundary point k = (0, 0, 0.5). Here k is in the reciprocal axes of the conventional cell."]}, "run_times": {"relaxation_and_ground_state": ["The learned potential PET-MAD, first guess at the structure, which DFT may not use (30 atoms): 16 s on 4 vCPUs (Intel Xeon).", "r²SCAN single point, 2 runs (30 atoms): 20 s (8 k-points) and 52 s (16 k-points, spin-polarised) on 4 vCPUs (Intel Xeon).", "r²SCAN single point (30 atoms, 60 k-points): 19 s on 16 vCPUs (Intel Xeon).", "r²SCAN relaxation (30 atoms, 16 k-points, 7 steps): 15 s on 16 vCPUs (Intel Xeon).", "r²SCAN single point with band energies, 2 runs (30 atoms, 12 k-points): 17 s (bands at 8 k-points) and 36 s (bands at 37 k-points) on 16 vCPUs (Intel Xeon).", "r²SCAN+SOC single point with band energies (30 atoms, 8 k-points, bands at 13 k-points): 39 s on 16 vCPUs (Intel Xeon).", "Together these used 39 vCPU-minutes."]}}